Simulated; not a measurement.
{"formula": "HgPdP2O7", "space_group": "C2/c", "property": "lattice thermal conductivity", "of": {"temperature_K": 300}, "method": {"name": "the phonons' Boltzmann equation with three-phonon, four-phonon and isotope scattering, and wave-like tunnelling between branches, on forces from r²SCAN", "program": "The DFT code, and phono3py 4.13, with our own scripts for the force constants, the four-phonon rates and the isotopes' scattering", "known_error": "In our test of r²SCAN near 300 K on 44 crystals that are bonded in three dimensions, it lay typically 13% above single crystals' measured values and 50% above polycrystals', and one in ten was off by a factor of 2. Our first tests had four-phonon rates from the quartic constants alone. With this record's method, on r²SCAN's or r²SCAN+rVV10's forces from the DFT code, 68 crystals' conductivities near 300 K lay a median of 12% above their measured values, and missed them by a factor of 1.3 on average. Most of those have no molecular ion."}, "notes": ["The crystal is taken as perfectly ordered, and any mixing of its elements on one kind of site, as in a solid solution, would usually lower the conductivity, and greatly if their masses differ widely.", "The conductivity is a mean over directions, for the perfect lattice as it is at 0 K, whether or not that survives to this temperature.", "The force constants were fitted to the forces in 70 randomly displaced supercells, with Born charges found by perturbation theory with r²SCAN.", "The strongest bonds set the cubic forces' share, which says little of a loosely held atom.", "The carriers' medians are weighted by the heat that each mode carries, and that of the free path needn't be the product of the other two. These medians follow whichever modes still carry the heat, so more scattering can raise them.", "Branches are counted from the lowest at each wavevector.", "The phonons' mesh has 270 wavevectors, and a listed mode's share of the heat is that of all its equivalent wavevectors together. The modes nearest Γ also stand for the longer waves that the mesh misses, so their shares, and those of the lowest frequencies, depend on the mesh. The four-phonon rates are sampled at random, so the lifetime and share of a mode that is scattered mostly that way can be far off.", "Tunnelling between branches is in the conductivity, and is left out of the shares of the heat and of the medians.", "Wavevectors q are in the reciprocal axes of the conventional cell.", "The values leave out spin–orbit coupling.", "The remaining notes are on the crystal's structure and ground state.", "In our tests on compounds of Rh, Ir, Pd, Pt or Au with oxygen or a halogen, the gap in r²SCAN was typically 30 to 50% narrower than HSE06's, which may itself be too wide."], "values": {"conductivity_W_per_m_K": 1.8, "conductivity_by_axis_W_per_m_K": {"a": 1.8, "b": 1.4, "c": 2.0}, "principal_conductivities_W_per_m_K": [1.4, 1.4, 2.7], "isotopically_pure_conductivity_W_per_m_K": 1.8, "conductivity_in_100_nm_grains_W_per_m_K": 1.6, "conductivity_by_axis_within_one_100_nm_grain_W_per_m_K": {"a": 1.6, "b": 1.2, "c": 1.8}, "frequency_below_which_heat_is_carried_in_100_nm_grains_cm-1": {"50%": 60, "90%": 306}, "percent_of_heat_by_the_lowest_three_branches_in_100_nm_grains": 35, "lattice_thermal_diffusivity_mm2_per_s": 0.92, "isochoric_heat_capacity_MJ_per_m3_K": 1.99, "heat_carriers": {"median_free_path_nm": 6.7, "median_speed_km_per_s": 1.8, "median_lifetime_ps": 4.0, "percent_of_heat_capacity_that_carries_half_the_heat": 3.0}, "frequency_below_which_heat_is_carried_cm-1": {"50%": 50, "90%": 277}, "percent_of_heat_by_frequency_cm-1": {"0 to 50": 50, "50 to 100": 24, "100 to 150": 10, "150 to 200": 5, "200 to 250": 1, "250 to 300": 2, "300 to 350": 3, "350 to 400": 1, "over 400": 5}, "percent_of_heat_by_branch": {"1": 18, "2": 14, "3": 10, "4": 8, "5": 6, "6": 3, "7 to 66": 42}, "modes_that_carry_the_most_heat": [{"branch": 1, "at": "q = (1/3, 0, 0)", "equivalent_wavevectors": 2, "frequency_cm-1": 16, "speed_km_per_s": 2.5, "lifetime_ps": 34, "percent_of_heat": 2.7}, {"branch": 1, "at": "q = (1/3, 1/9, −1/5)", "equivalent_wavevectors": 4, "frequency_cm-1": 19, "speed_km_per_s": 2.5, "lifetime_ps": 18, "percent_of_heat": 2.3}, {"branch": 2, "at": "q = (0, 1/9, 0)", "equivalent_wavevectors": 2, "frequency_cm-1": 22, "speed_km_per_s": 2.6, "lifetime_ps": 27, "percent_of_heat": 2.1}, {"branch": 2, "at": "q = (1/3, 0, 0)", "equivalent_wavevectors": 2, "frequency_cm-1": 21, "speed_km_per_s": 2.5, "lifetime_ps": 26, "percent_of_heat": 2.1}, {"branch": 2, "at": "q = (1/3, 0, −1/5)", "equivalent_wavevectors": 2, "frequency_cm-1": 19, "speed_km_per_s": 2.3, "lifetime_ps": 24, "percent_of_heat": 1.5}, {"branch": 1, "at": "q = (0, 0, 1/5)", "equivalent_wavevectors": 2, "frequency_cm-1": 15, "speed_km_per_s": 2.5, "lifetime_ps": 21, "percent_of_heat": 1.5}, {"branch": 1, "at": "q = (1/3, 1/9, 0)", "equivalent_wavevectors": 4, "frequency_cm-1": 18, "speed_km_per_s": 1.9, "lifetime_ps": 17, "percent_of_heat": 1.3}, {"branch": 2, "at": "q = (0, 2/9, 1/5)", "equivalent_wavevectors": 4, "frequency_cm-1": 26, "speed_km_per_s": 2.8, "lifetime_ps": 9.8, "percent_of_heat": 1.3}], "heat_capacity_weighted_anharmonic_linewidth_percent_of_frequency": 2.5, "cubic_forces_at_classical_thermal_displacements_percent_of_harmonic": 13, "four_phonon_percent_of_heat_carrying_phonons_scattering": 22, "tunnelling_percent_of_conductivity": 16}, "structure": {"cell": {"a": 14.308, "b": 4.903, "c": 8.886, "beta": 101.24}, "sites": [["Hg", "4c", 0.25, 0.25, 0], ["Pd", "4a", 0, 0, 0], ["P", "8f", 0.1011, 0.3649, 0.2761], ["O", "4e", 0, 0.5208, 0.25], ["O", "8f", 0.1047, 0.2212, 0.1247], ["O", "8f", 0.1069, 0.178, 0.4143], ["O", "8f", 0.1782, 0.4181, 0.7976]], "relaxed_in": "r²SCAN", "starting_structure": "a calculated one from the Materials Project"}, "ground_state": {"method": "r²SCAN", "program": "dft", "energy_above_hull_meV_per_atom": 0, "magnetic_order": "none"}, "notes_on_the_results": {"notes": ["The isotopes' scattering is by Tamura's formula, with each atom's density of modes from our own sum over 15,151 wavevectors, in place of phono3py's widths.", "The four-phonon rates are our own sum of the golden rule. Beside the quartic constants, their amplitude has the cubic ones in second order, which cancel much of the quartic term where stiff bonds swing.", "Resonances, which the three-phonon rates already count, are subtracted from the four-phonon ones, and a rate that then falls below zero is set to zero.", "The direction of the lowest principal value lies 34° from a.", "The conductivity along a may not be converged, since the mesh of phonons has no more wavevectors along a than the coarser one that checks it.", "The conductivity would be 26% higher without four-phonon scattering, and 1% lower in the relaxation-time approximation.", "Our own correction for the longest sound waves, which phono3py's mesh samples poorly, gives 9% of the conductivity.", "The grains' walls are taken to scatter every phonon. The conductivity in grains includes 0.29 W/(m K) of tunnelling, which was calculated again with the walls' scattering added to the modes' widths. The values by axis within one grain include tunnelling.", "Tunnelling isn't calculated again for the mean values without four-phonon scattering and with one isotope of each element, but is held at 0.29 W/(m K).", "By the fitted force constants, the lowest optical mode at Γ is 36 cm⁻¹, with 84% of its kinetic energy on Hg; and the lowest mode of the waves that double the cell, at q = (1/2, 1/2, 1/2), is 30 cm⁻¹, with 64% of its kinetic energy on Hg and 18% on O. Under 40 cm⁻¹ the fit can be off by tens of cm⁻¹, and can hide a weak instability. A mode can be low because its atoms are heavy, so these shares needn't show which atom is held most loosely.", "A separate calculation of its harmonic spectrum, by frozen waves, found no imaginary mode at its own wavevectors."]}, "run_times": {"this_property": ["Drawing of randomly displaced supercells: 2 s on 4 vCPUs (AMD EPYC).", "r²SCAN single point, 74 runs: from 9 s (88 atoms, 6 k-points) to 40 s (110 atoms, 9 k-points) on 16 vCPUs (AMD EPYC), summing to 27 min.", "r²SCAN DFPT permittivity and Born charges with their ground state (22 atoms, 60 k-points, further k-points of its own for the field's response): 1.8 min on 16 vCPUs (Intel Xeon).", "phono3py and our own script, phonon Boltzmann transport with three-phonon scattering and randomly sampled four-phonon processes, after a fit of force constants to given forces (22 atoms, 270 three-phonon q-points): 12 min on 16 vCPUs (AMD EPYC).", "Together these used 11 vCPU-hours."]}}